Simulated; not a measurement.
{"what": "Modifying a surface, as before an etch: added HCl, on Si(100)-(2×1), with one H on each dimer atom", "coverage": "6 HCl molecules in the cell, which is 5.1 per nm², or 3/4 for each (1×1) cell of the unreconstructed face", "series": "The coverage changes, through 1, 2, 3, 4 and 6 in the cell.", "method": "Plane-wave PAW DFT in our DFT code, with a smooth cutoff centred on 570 eV, a Γ-centred 3×3 mesh, a dipole correction, and Gaussian smearing of 0.02 eV, extrapolated to zero. Slabs and gases were relaxed in r²SCAN+rVV10. RPBE, rev-vdW-DF2 and HSE06 are single points on the r²SCAN+rVV10 structures and lattice, and of those only rev-vdW-DF2 has dispersion. The cell keeps the untreated lattice, so a modified layer can be strained. Energies have no zero-point, thermal or spin–orbit terms, and none is a barrier. Each slab's energy had a search for lower electronic states, spin-polarised ones included (a lighter one in HSE06). Each gas is the lowest of a few shapes, in each functional's own lowest spin, which needn't be the measured ground state.", "starting_surface": "H₂₄Si₅₆, over 118.2 Å². The slab was cut from the bulk crystal, with 7 atomic layers and an H-capped back. The lowest 2 layers and their H are held. This is the flat monohydride, whereas a wafer that was last cleaned in HF is rougher and richer in H.", "search": "Basin hopping with short anneals, on the learned potentials PET-MAD-XS and PET-MAD-S (1.6), which have no spin, tried 11,520 structures, with the added atoms on the surface, in its bonds and beneath it. From the lowest, 400 more were tried on another learned potential. In at least one round the lowest there didn't count, as part of its layer had come off or stood too high. The lowest structures on like materials and with other added elements were also tried here, first on a learned potential. The surface's own atoms could move, but none was added or lost. A structure didn't count if a molecule had come off (but for a hydride that hydrogen bonds hold), if two like added atoms had bonded, if one lay among the held atoms, or if it stood over 6 Å above the starting top. DFT calculated 20 of them and relaxed 15, with PET-MAD-S choosing the optimiser's steps. The lowest in this cell needn't be the real surface's form, nor one that it can reach.", "known_errors": "This kind's check against measurements passed for structures, and missed for energies and levels. In r²SCAN+rVV10, 25 bond lengths of adatoms on metals, Si and Ge were off by a mean 1.3% (0.03 Å), and the commonest site was right in all 30 layers, though for I on Ni(100) the lowest structure was a rebuilt one, and not the measured overlayer. It overbound H, O, Cl and I on metals by a mean 12% of the bond to the free atom (0.41 eV in 14 cases, against a mark of 8%), and by 28% in the four with a halogen. On those 14, rev-vdW-DF2 erred by 12% and RPBE by 5%. They take the lowest calculated coverage, which can be below the measured one. In r²SCAN+rVV10, eight changes of a work function, ionisation energy or electron affinity were off by a mean 38% (0.51 eV, against a mark of 25%), and 11 of 12 measured signs were right. The largest error was 87% (2.6 eV), for O on diamond, where the search found a rebuilt layer that the real surface needn't have. No binding energy was checked on a semiconductor. Against nine measured enthalpies of reactions among main-group gases, the bare electronic energies were off by a mean 2% (0.16 eV) in r²SCAN+rVV10, 8% in RPBE, 5% in rev-vdW-DF2 and 2% in HSE06. Against four of tungsten's fluorides, which also lack spin–orbit coupling, r²SCAN+rVV10 overbound by a mean 7% (0.9 eV). Removal energies haven't been checked against measurements, and aren't etch rates. They can jump by several eV between coverages, with how well the hole heals. Of about 1,600 whose remaining atoms another calculation also reached, a fifth were over 10% lower with the rest in its lowest known form. RPBE's removal energies can be far below the others'. In one test each on Si, TiN and HfO₂, relaxing the slabs in RPBE at its own volume raised them by 1, 5 and 19% (up to 0.65 eV), which closed under a fifth of that difference. A second search, twice as hard and from another seed, ended over 0.05 eV a cell above or below the first in 3 of 78 plain overlayers, and in 33 of 76 rebuilt layers. Those 33 differed by a median 3% of the mean reaction energy (0.04 eV), and four by over 10%. On the same structures and one k-point, VASP differed from our DFT code by a mean 0.7% in both 173 reaction energies (0.01 eV) and 100 removal energies (0.03 eV). Lower structures can still have been missed. A rebuilt layer's shift of levels depends on the structure that its search ended in, which all the methods share. In 76 such layers a second search moved it by a mean 22% (0.24 eV) in r²SCAN+rVV10, and by up to 2 eV, with a change of sign. It moved 78 plain overlayers' shifts by a mean 4%, and seven of those by 0.05 to 0.5 eV.", "lowest_structure_in_r²SCAN+rVV10": "Back bonds broken in the cell: 7. Added atoms that lie beneath a neighbour: 0. Atoms other than H, N, O, S and halogens that lie over 1.2 Å from the starting places that they best match: 3 Si (up to 3.6 Å; 2 lifted by over 1.5 Å, and at most 2.3). Still whole: 0 of the 6 HCl. New bonds among the surface's own atoms: 1 Si–Si.", "reaction_energies_eV (negative is downhill)": [{"reaction": "HCl(g) → HCl(surface, split or whole)", "mean_from_the_starting_surface": {"r²SCAN+rVV10": -0.96, "RPBE": -0.52, "rev-vdW-DF2": -0.89, "HSE06": -0.72}, "methods_on_its_sign": "they agree", "mean_from_4_to_6_in_the_cell": {"r²SCAN+rVV10": -0.95, "RPBE": -0.62, "rev-vdW-DF2": -0.89, "HSE06": -0.74}}], "taking_off_an_atom": {"about": "The energy to take one atom of the surface into the gas, alone or with ligands from within 5 Å. PET-MAD-S ranked up to 12 unlike atoms that have enough within that reach, mostly with only their own and the nearest others, and DFT relaxed what the easiest of those left behind. That had no further search, so each value is an upper bound on its reaction's energy in this cell. A lone atom was taken from a modified site. Bonds and moves are net changes, since a like atom can drop into the hole. Only these products were tried.", "from_this_surface": [{"leaves_as": "SiCl₃(g)", "its_unpaired_electrons_in_r²SCAN+rVV10": 1, "energy_eV": {"r²SCAN+rVV10": 3.1, "RPBE": 2.26, "rev-vdW-DF2": 3.14, "HSE06": 2.73}, "methods_on_the_sign": "they agree", "bonds_cut": {"Si–Si": 1}, "its_ligands": "It had 3 of its 3 ligands already.", "atoms_tried": 6, "largest_move_of_the_rest_Å": 1.19}, {"leaves_as": "SiCl₂(g)", "its_unpaired_electrons_in_r²SCAN+rVV10": 0, "energy_eV": {"r²SCAN+rVV10": 1.97, "RPBE": 1.09, "rev-vdW-DF2": 1.67, "HSE06": 1.52}, "methods_on_the_sign": "they agree", "bonds_cut": {"Si–Si": 1, "Si–Cl": 1}, "net_bonds_gained_by_the_rest": {"Si–Cl": 1}, "its_ligands": "It had 2 of its 2 ligands already.", "atoms_tried": 8, "largest_move_of_the_rest_Å": 1.6}, {"leaves_as": "SiCl₄(g)", "its_unpaired_electrons_in_r²SCAN+rVV10": 0, "energy_eV": {"r²SCAN+rVV10": 2.51, "RPBE": 1.36, "rev-vdW-DF2": 2.34, "HSE06": 1.98}, "methods_on_the_sign": "they agree", "bonds_cut": {"Si–Si": 1, "Si–Cl": 1}, "its_ligands": "It had 3 of its 4 ligands, and took 1 from other atoms.", "atoms_tried": 1, "largest_move_of_the_rest_Å": 1.83}], "from_the_starting_surface": [{"leaves_as": "SiH(g)", "its_unpaired_electrons_in_r²SCAN+rVV10": 1, "energy_eV": {"r²SCAN+rVV10": 6.92, "RPBE": 6.04, "rev-vdW-DF2": 6.48, "HSE06": 6.86}, "methods_on_the_sign": "they agree", "bonds_cut": {"Si–Si": 3}, "its_ligands": "It had 1 of its 1 ligand already.", "atoms_tried": 3, "largest_move_of_the_rest_Å": 1.04, "with_the_rest_in_its_lowest_known_form": {"about": "Another calculation reached a lower structure of the remaining atoms, by taking SiI off the surface with H replaced by I (1 in the cell). Getting there from this one may take several hops, which weren't calculated.", "energy_eV": {"r²SCAN+rVV10": 6.76, "RPBE": 5.9, "rev-vdW-DF2": 6.31, "HSE06": 6.73}}}]}, "the_modified_layer": {"about": "All in r²SCAN+rVV10, as means over each group. For the surface's own atoms, two numbers are the values before and after the modification. Bonds are judged by distance. A back bond joins two of the starting surface's atoms, other than H and terminal groups, and counts as broken once it's 25% longer or another atom has gone into it. ICOHP (more negative for a stronger covalent bond, and not a bond energy) and the bond order ICOBI come from our DFT code's own, still provisional projection, and compare only between bonds of the same elements. Bader's charges are left out where their basins are in doubt. Löwdin's depend on the projection, and show only trends.", "added_atoms": [{"atoms": "6 Cl, bonded to 1 Si", "height_over_those_Å": 0.71, "Bader_charge_e": -0.76, "Löwdin_charge_e": -0.21, "Cl–Si": {"length_Å": 2.049, "ICOHP_eV": -7.28, "ICOBI": 0.89}}, {"atoms": "6 H, bonded to 1 Si", "height_over_those_Å": 0.68, "Bader_charge_e": -0.67, "Löwdin_charge_e": -0.07, "H–Si": {"length_Å": 1.49, "ICOHP_eV": -6.06, "ICOBI": 0.93}}], "lowest_and_highest_added_atom_over_the_starting_top_Å": [-1.74, 1.93], "mean_distance_to_the_nearest_like_added_atom_Å": {"H": 2.92, "Cl": 3.3}, "the_surface's_atoms": [{"atoms": "2 lifted Si, bonded to 3 Cl of the added atoms", "rise_Å": 2.21, "Bader_charge_e": [0.68, 1.87], "change_of_Löwdin_charge_e": 0.77, "back_bonds_an_atom": {"before": 3.0, "kept": 1.0, "broken": 2.0}, "kept_back_bonds": {"to": "Si", "length_Å": [2.408, 2.339], "ICOHP_eV": [-5.06, -5.65], "ICOBI": [0.921, 0.876]}}, {"atoms": "6 Si, bonded to 1 H of the added atoms", "rise_Å": 0.2, "Bader_charge_e": [0.45, 1.3], "change_of_Löwdin_charge_e": 0.14, "back_bonds_an_atom": {"before": 3.3, "kept": 2.0, "broken": 1.3, "new": {"Si": 0.2}}, "kept_back_bonds": {"to": "Si", "length_Å": [2.359, 2.349], "ICOHP_eV": [-5.46, -5.55], "ICOBI": [0.933, 0.949]}}], "broken_back_bonds_in_the_cell": 7}, "levels_eV": {"about": "The edges are the highest filled and lowest empty levels on the mesh, from the vacuum over the top face. The whole slab's are often states of its untreated back. They are a thin slab's, which may be surface states, and aren't the bulk's ionisation energy or electron affinity.", "edges": {"r²SCAN+rVV10": {"before": {"whole_slab": [-5.22, -3.77]}, "after": {"whole_slab": [-5.83, -4.16]}}, "HSE06": {"before": {"whole_slab": [-5.46, -3.59]}, "after": {"whole_slab": [-6.12, -4.01]}}}, "rise_of_the_vacuum_level_over_the_held_atoms'_potential": {"r²SCAN+rVV10": 0.56, "RPBE": 0.55, "rev-vdW-DF2": 0.55, "HSE06": 0.61}}, "other_structures": {"others_that_r²SCAN+rVV10_relaxed_to_within_0.01_to_0.2_eV_a_cell": 4}, "structure": {"about": "Relaxed in r²SCAN+rVV10, in Cartesian Å, and without its 48 deepest atoms.", "cell": [[10.872, 0.0, 0.0], [0.0, 10.872, 0.0], [0.0, 0.0, 30.0]], "added": ["Cl 4.01 6.20 14.27", "Cl 9.26 1.05 14.19", "Cl 7.31 9.25 14.09", "Cl 0.90 5.10 14.06", "Cl 3.39 3.04 13.44", "Cl 10.45 9.02 13.11", "H 5.35 4.75 12.01", "H 1.70 0.88 11.84", "H 6.60 7.06 11.62", "H 9.63 3.94 11.49", "H 9.40 6.66 10.96", "H 4.90 2.21 10.60"], "others": ["Si 2.76 4.97 13.21", "Si 8.80 10.24 13.10", "H 7.62 5.18 12.72", "H 6.87 2.91 12.37", "H 0.39 2.39 12.32", "H 4.92 8.67 12.22", "H 3.40 10.10 12.09", "Si 6.76 4.31 11.88", "H 6.97 1.03 11.51", "H 1.44 6.74 11.26", "Si 2.63 0.00 11.09", "Si 10.66 2.93 11.09", "Si 5.59 8.00 11.08", "Si 8.02 0.09 11.02", "Si 2.46 5.67 11.00", "H 0.44 8.62 10.44", "Si 9.53 1.37 9.75", "Si 4.04 1.32 9.75", "Si 4.11 6.78 9.74", "Si 1.32 4.07 9.72", "Si 6.80 9.46 9.71", "Si 1.37 9.50 9.68", "Si 7.32 4.58 9.61", "Si 9.03 6.30 9.56", "Si 2.72 2.71 8.40", "Si 5.43 10.86 8.38", "Si 8.20 2.75 8.38", "Si 5.49 5.45 8.37", "Si 0.01 0.01 8.37", "Si 2.75 8.14 8.36", "Si 8.14 8.11 8.34", "Si 10.83 5.40 8.33"]}, "run_times": ["r²SCAN+rVV10 relaxation of the starting surface in our DFT code, with other functionals' single points (80 atoms): 309 s on 16 vCPUs (AMD EPYC).", "r²SCAN+rVV10 relaxations of a gas in our DFT code, with other functionals' single points, 5 runs (2 to 5 atoms): 71 to 682 s each on 8 vCPUs (AMD EPYC).", "relaxations with the treatment undone, on the learned potential PET-MAD-S (1.6): 27 s on 16 vCPUs (AMD EPYC).", "r²SCAN+rVV10 relaxations of the surfaces that products leave behind, in our DFT code, with other functionals' single points, 2 runs (78 to 87 atoms): 731 to 2,410 s each on 16 vCPUs (AMD EPYC).", "HSE06 single points in our DFT code, from r²SCAN+rVV10's states, 2 runs (80 to 92 atoms): 49 to 72 s each on one H200.", "a look for atoms to remove, on the learned potential PET-MAD-S (1.6), 2 runs: 27 to 63 s each on 16 vCPUs (AMD EPYC, Intel Xeon).", "basin hopping on the learned potentials PET-MAD-XS and PET-MAD-S (1.6), 2 runs (92 atoms): 1,925 to 2,113 s each on 16 vCPUs (AMD EPYC, Intel Xeon).", "random changes to structures, with no calculation, 2 runs: 5 s each on 4 vCPUs (AMD EPYC).", "relaxations with a learned potential, and not DFT, 5 runs (92 atoms): 1 to 22 s each on one shared H100.", "r²SCAN+rVV10 relaxations of a coverage's candidates in our DFT code, with other functionals' single points (92 atoms): 1,661 s on 16 vCPUs (AMD EPYC)."]}